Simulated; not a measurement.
{"formula": "ScZr2NiAu2Al3", "space_group": "Amm2", "property": "optical response and colour of a metal", "method": {"name": "r²SCAN", "program": "dft", "known_error": "In our tests on 21 metals, its reflectance near 633 nm missed the measured one by 4 percentage points in the median, but by 19 to 28 in copper, TiN and AuAl₂, and in an earlier test by 38 in VN."}, "notes": ["The spectrum is that of independent particles, without local fields or spin–orbit coupling. The free electrons' damping isn't calculated, but taken as 0.1 eV. The transitions between bands are smeared by 0.1 eV, and their lifetimes, which would smooth peaks and dips, are left out.", "A reflectance is a flat surface's at normal incidence, and the colour is that of its mirror reflection in daylight. They and ε are means over polarisations. The film is free-standing and has that mean ε, and the sunlight is AM1.5G. The sphere is far smaller than the wavelength, and a value for a range is a mean over photon energy.", "r²SCAN puts the filled d bands of Au too high, so any transitions from them begin too low, in a true metal by some tenths of an eV.", "The lowest plasmon is taken as the first energy at which ε₁ rises through zero with an ε₂ under 2, or under 5 if that zero is sharp. The strongest peak of energy loss can lie far higher. Over 8 eV ε₁ often grazes zero, so the plasmon can be many eV wide, and another zero could have counted. Its energy hasn't been tested against measurement."], "structure": {"cell": {"a": 4.019, "b": 11.595, "c": 6.8}, "sites": [["Sc", "2a", 0, 0, 0], ["Zr", "4d", 0, 0.2003, 0.4004], ["Ni", "2a", 0, 0, 0.5992], ["Au", "4e", 0.5, 0.165, 0.101], ["Al", "2b", 0.5, 0, 0.3677], ["Al", "4e", 0.5, 0.1182, 0.7185]], "relaxed_in": "r²SCAN", "starting_structure": "a calculated one from the Open Quantum Materials Database"}, "values": {"unscreened_plasma_energy_of_free_electrons_eV": 2.79, "least_unscreened_plasma_energy_over_polarisations_eV": 2.02, "polarisation_of_plasmon_and_onset": "along a", "lowest_plasmon_eV": 15.35, "interband_onset_eV": null, "reflectance_percent": {"450 nm": 52, "550 nm": 51, "633 nm": 54, "650 nm": 53}, "permittivity_at_633_nm": {"ε1": 1.9, "ε2": 22}, "interband_ε2": {"0.5 eV": 56, "0.75 eV": 47, "1 eV": 40, "1.25 eV": 32, "1.5 eV": 26, "2 eV": 22, "3 eV": 13, "5 eV": 8.8}, "colour_CIELAB": {"L*": 77, "a*": 1, "b*": 1, "C*": 2}, "sunlight_absorbed_by_an_opaque_piece_percent": 43, "daylight_through_a_10_nm_film_percent": 23, "width_of_hyperbolic_range_eV": 0.0, "absorption_of_a_small_sphere_in_water_um2_per_um3": {"400 to 700 nm": 15, "700 to 1350 nm": 5.2}, "mean_interband_ε2_from_800_to_2500_nm": 39}, "ground_state": {"method": "r²SCAN", "program": "dft", "energy_above_hull_meV_per_atom": 5, "magnetic_order": "none"}, "notes_on_the_results": {"notes": ["The free electrons' plasma energy is 2.79 eV (3.8 along a, 2.1 along b and 2.0 along c). The plasmon is given for light polarised along a, where the crystal conducts best. That polarisation's ε₁ first rises through zero at 1.63 eV, but with an ε₂ of 17 that is too damped to count as a plasmon. The lowest zero that is sharp, or has little loss, is the plasmon at 15.35 eV.", "For light polarised along a, the ε₂ of the transitions between bands is already over 1 at 0.3 eV, the lowest energy that is looked at, so no onset is given. A clear window, in which it stays under 1 just above the plasmon, is looked for only where the plasmon lies under 5 eV.", "At 633 nm, depending on the polarisation, it reflects 51% along a, 57% along b and 53% along c, a contrast of 5 points by the unrounded values.", "Between 0.5 and 5 eV, a small sphere of it in water absorbs with its most prominent peak at 3.72 eV, where its cross-section for each volume is 43 μm² per μm³ and ε is −1.9 + 7.6i for the polarisation that absorbs most. By 5 eV that cross-section has risen further, to 52. The sphere's plasmon needs ε₁ near −3.5 and a small ε₂.", "From 4.15 eV to 6.19 eV, ε₁ is negative for one polarisation and positive for another, and that is the widest of several such stretches. But to count as hyperbolic it has to be larger in size than ε₂ in both, and no such range is 0.05 eV wide. Within that stretch it comes nearest at 5.28 eV, where ε is 0.79 + 7.7i along a, −1.8 + 8.7i along b and −1.0 + 8.8i along c."]}, "run_times": {"this_property": ["r²SCAN single point with independent-particle optics (9 atoms, 384 k-points, 192-point k-mesh for the optics, 118 bands, k·p interpolation between the k-points): 96 s on 4 vCPUs (AMD EPYC)."]}}